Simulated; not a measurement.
{"material": "amorphous B₇₅N₁₅Si₁₀ at 2.356 g/cm³", "nominal_atomic_percent": {"B": 75.0, "N": 15.0, "Si": 10.0}, "how_its_cells_were_made": "Learned potentials (NEPs) cooled 6 melts of about 100 atoms (starting temperature 2700 to 3600 K) at 6 to 130 K/ps, at the stated density. Of several coolings of each, the amorphous one of lowest energy was annealed by the learned potential PET-MAD. The amorphous ones were 6 from NEP89. VASP, in r²SCAN+rVV10 without spin, then relaxed each glass's atoms at 0 K. Springs hindered gas molecules from forming while it was hot. The density is an input. So fast a quench leaves far more dangling bonds than a real film has, and the composition may really crystallise or unmix.", "cell": "Number 6 of 6. One cell's values scatter about the glass's.", "atoms_in_the_cell": {"B": 75, "N": 15, "Si": 10}, "structure": {"method": "A learned potential's quench, last relaxed in r²SCAN+rVV10 by our DFT code.", "cubic_cell_side_angstrom": 9.717, "positions_angstrom": {"B": [[7.58, 0.17, 9.33], [1.47, 4.26, 0.2], [7.99, 5.46, 4.52], [0.01, 1.35, 9.46], [4.33, 7.83, 7.0], [3.21, 5.34, 2.07], [1.39, 5.64, 4.31], [5.5, 3.33, 2.36], [1.87, 2.78, 3.57], [4.57, 8.59, 5.42], [3.18, 9.62, 4.98], [5.05, 5.47, 5.28], [2.63, 4.39, 3.72], [4.14, 5.76, 0.48], [2.31, 6.89, 5.0], [9.04, 1.1, 3.75], [0.57, 5.74, 0.03], [0.63, 1.82, 2.96], [4.81, 9.07, 1.99], [5.89, 5.28, 0.25], [6.22, 9.69, 2.67], [4.25, 2.95, 0.14], [3.47, 8.04, 4.15], [7.67, 0.79, 2.71], [7.24, 8.35, 3.05], [0.61, 2.92, 9.17], [3.45, 7.05, 1.81], [3.18, 4.36, 0.53], [9.07, 7.9, 2.52], [0.34, 4.51, 8.51], [5.59, 0.99, 7.96], [1.78, 8.6, 4.65], [4.98, 2.89, 3.9], [8.87, 2.94, 6.44], [0.78, 9.18, 3.28], [5.87, 0.63, 0.01], [1.97, 9.37, 6.34], [2.26, 7.57, 9.1], [2.89, 6.67, 6.68], [2.63, 8.19, 7.54], [6.7, 5.01, 5.64], [1.13, 0.45, 1.89], [8.75, 9.11, 3.6], [8.2, 5.83, 6.29], [2.61, 3.14, 5.0], [2.11, 1.94, 2.11], [4.66, 8.14, 9.41], [1.36, 7.75, 6.28], [9.36, 4.55, 6.7], [3.25, 1.81, 7.95], [9.43, 0.01, 7.43], [3.7, 9.49, 6.68], [0.65, 3.35, 7.31], [6.7, 3.87, 1.22], [6.89, 1.17, 5.73], [4.53, 4.53, 8.99], [8.41, 1.91, 5.19], [1.55, 5.19, 2.63], [5.8, 5.13, 2.08], [1.45, 1.89, 7.3], [4.1, 4.13, 4.83], [8.51, 3.74, 1.64], [6.85, 1.14, 1.35], [7.81, 2.17, 7.72], [4.13, 6.9, 5.42], [4.51, 4.61, 3.25], [9.57, 5.35, 5.12], [0.17, 4.82, 1.46], [5.99, 3.57, 9.29], [9.38, 7.99, 6.95], [8.58, 2.24, 2.47], [7.59, 4.09, 6.91], [2.44, 3.1, 6.73], [2.36, 2.73, 0.58], [5.75, 2.43, 0.9]], "N": [[4.96, 9.25, 0.53], [3.89, 8.1, 2.65], [7.11, 5.92, 9.37], [3.23, 2.03, 9.33], [8.59, 0.98, 8.49], [0.95, 7.17, 9.64], [8.18, 7.13, 7.04], [5.38, 7.8, 8.16], [0.43, 0.25, 0.6], [4.24, 0.93, 7.41], [7.25, 3.51, 8.35], [1.0, 0.6, 7.0], [3.58, 7.19, 0.25], [7.9, 8.5, 9.44], [6.62, 1.44, 7.12]], "Si": [[6.14, 9.4, 4.66], [6.81, 6.42, 3.24], [7.08, 7.35, 8.43], [8.27, 4.62, 9.45], [8.48, 9.59, 5.51], [3.53, 4.77, 7.19], [6.87, 3.19, 4.74], [9.47, 6.02, 3.15], [9.46, 8.32, 0.58], [3.48, 1.51, 3.76]]}}, "density": {"method": "It's an input.", "g_per_cm3": 2.36}, "pressure": {"method": "The static pressure at that density, in r²SCAN+rVV10 by our DFT code.", "known_error": "It was within 1.5 GPa of VASP's in 19 films. It depends on the quench, and isn't a prediction of a deposited film's stress.", "gpa": -6.8}, "thermal_conductivity": {"method": "Calculated by the harmonic theory of Allen and Feldman, in r²SCAN+rVV10 without spin, by our plane-wave PAW DFT code. That relaxed the cell's atoms again at its volume, to 0.003 eV/Å, and found its force constants by perturbation theory, at 500 eV and the k-point (¼, ¼, ¼). They were interpolated to 4×4×4 wavevectors, with the long-ranged forces of the Born charges. A mode's diffusivity sums its couplings to the others by the heat flux, and we gave that sum's delta function a Gaussian's standard deviation of 2 meV, which is four spacings of the lower half of the modes. The modes have Bose–Einstein statistics, and the structure is frozen at every temperature. Anharmonicity, the long free paths of sound waves, any electrons' heat and a film's interfaces are left out.", "known_error": "It failed its check, and can read far too low. For 17 films of silicon nitride, silicon and carbon at room temperature, it gave a median 0.7 of the measured value, and 0.4 to 1.0 for eight in ten. It told them apart no better than one constant does. Hydrogenated silicon came out at a third of the measured value, and a bulk diamond-like carbon at under a tenth. Three carbon films read 0.8 to 1.5 at room temperature, and 0.4 to 0.9 at 100 K.", "cautions": ["Some of these results are doubtful; see the notes after them."], "at_300_k_w_per_m_k": 1.28, "along_x_y_and_z_at_300_k_w_per_m_k": [1.36, 1.26, 1.23], "by_temperature_w_per_m_k": {"100 K": 0.428, "150 K": 0.717, "200 K": 0.957, "250 K": 1.14, "300 K": 1.28, "400 K": 1.47, "500 K": 1.57, "600 K": 1.64}, "notes_on_the_results": {"cautions": ["In this cell, halving or doubling the Gaussian changes the value at 100 K by 20%."]}}, "dielectric_response": {"method": "Perturbation theory in r²SCAN+rVV10 by our DFT code, on a shifted 2×2×2 mesh, with the ions' part from the harmonic modes at Γ. One soft mode can dominate that part in a cell.", "known_error": "These weren't checked against measurements, and defect levels in a quenched cell's gap can inflate them. In 16 cells the electronic constant was a median 7% above that of a method in VASP, and the static one 11%. In this cell, the program warned that the k-points may be too few for this response.", "electronic_dielectric_constant": 24.3, "static_dielectric_constant": 35.8, "mean_born_charges_e": {"B": 0.24, "N": -2.94, "Si": 2.65}}, "run_times": ["r²SCAN+rVV10 relaxation, perturbation theory with a field and Allen–Feldman sums in our DFT code (100 atoms): 419 s on 16 vCPUs (AMD EPYC)."]}